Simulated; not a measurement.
{"formula": "YB2C", "space_group": "Pbam", "property": "vacancy", "of": {"defect": "B vacancy", "site": ["B", "4h", 0.152, 0.4672, 0.5], "charge": 0}, "method": {"name": "r²SCAN supercell, relaxed in a fixed cell", "program": "dft", "known_error": "In 25 pure metals the vacancy's energy was 0.3 eV from the measured one on average and up to 1.1 eV off; no alloy or metallic compound was checked, and of magnetic compounds only two oxides, whose O vacancies were 0.3 and 0.9 eV too high."}, "notes": ["It is in a supercell of 64 atoms that repeats every 9.6 Å.", "Its cell was run without spin, so no moment was looked for.", "In the compound the chemical potential of B is at most its element's, and wherever it is lower, the vacancy costs less by as much.", "An element's sites are numbered in the order in which the structure lists them."], "structure": {"cell": {"a": 6.728, "b": 6.84, "c": 3.74}, "sites": [["Y", "4g", 0.1877, 0.1931, 0], ["B", "4h", 0.0971, 0.9056, 0.5], ["B", "4h", 0.152, 0.4672, 0.5], ["C", "4h", 0.0418, 0.6773, 0.5]], "relaxed_in": "r²SCAN", "starting_structure": "a calculated one from the Materials Cloud three-dimensional crystals database, as copied in the data set Massive Atomic Diversity"}, "values": {"formation_energy_with_its_atom_put_in_its_element_eV": 2.0, "the_same_with_no_atom_moved_eV": 3.1, "element_as": "α-rhombohedral B (space group R-3m)", "change_of_net_moment_muB": null}, "ground_state": {"method": "r²SCAN", "program": "dft", "energy_above_hull_meV_per_atom": 0, "magnetic_order": "none"}, "notes_on_the_results": {"notes": ["Of the sites that DFT relaxed, the cheapest is B2.", "Relaxing moves the nearest atoms: 2 C by 0.13 Å outwards; 1 B by 0.17 Å outwards.", "A learned potential (PET-OMat) gave DFT its first guess, and found no other low minimum by pushing the atoms around this vacancy. A further site was relaxed only with that potential, which puts B1 higher, though it can misrank them."]}, "run_times": {"this_property": ["The learned potential PET-OMat, relaxations of a supercell with a vacancy (63 atoms, 2 defect positions): 61 s on 16 vCPUs (AMD EPYC).", "r²SCAN relaxation in a fixed cell, 2 runs (3×3×3 k-mesh): 28 s (63 atoms, 6 steps) and 29 s (64 atoms, 5 steps) on 16 vCPUs (AMD EPYC).", "r²SCAN single point, 3 runs: from 11 s (16 atoms, 864 k-points) to 79 s (63 atoms, 6×6×6 k-mesh) on 16 vCPUs (AMD EPYC), summing to 1.8 min.", "r²SCAN single point (16 atoms, 108 k-points): 9 s on 4 vCPUs (AMD EPYC).", "Together these used 61 vCPU-minutes.", "Its runs, timed or not, include those on the perfect crystal, but not any shared ones behind its element's energy."]}}